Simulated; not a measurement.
{"formula": "Rb2Mg3Cl8", "space_group": "C2/m", "property": "band gap", "method": {"name": "HSE06, without phonons or spin–orbit coupling, but for the values that name the coupling", "program": "dft"}, "notes": ["Coordinates of k are in the reciprocal axes of the conventional cell."], "values": {"band_gap_eV": 6.25, "gap_type": "indirect", "valence_top_at": "zone-boundary point k = (1, 0, −0.5)", "conduction_bottom_at": "Γ", "least_direct_gap_eV": 6.32, "least_direct_gap_at": "Γ", "band_gap_with_spin_orbit_eV": 6.24}, "structure": {"cell": {"a": 15.525, "b": 7.48, "c": 6.45, "beta": 107.22}, "sites": [["Rb", "4i", 0.2624, 0, 0.83], ["Mg", "2a", 0, 0, 0], ["Mg", "4h", 0, 0.2609, 0.5], ["Cl", "4i", 0.0929, 0, 0.3965], ["Cl", "4i", 0.3981, 0, 0.5486], ["Cl", "8j", 0.0908, 0.2318, 0.8871]], "relaxed_in": "r²SCAN+rVV10", "starting_structure": "a calculated one from the Alexandria database"}, "ground_state": {"method": "r²SCAN+rVV10", "program": "dft", "energy_above_hull_meV_per_atom": 37, "band_gap_eV": 5.47, "magnetic_order": "none"}, "notes_on_the_results": {"notes": ["The gap with spin–orbit coupling is HSE06's, less the 0.01 eV that the coupling takes from the gap in r²SCAN on this structure."], "on_the_method": {"known_error": "In our tests on 19 halides to which it gave over 6 eV, HSE06 was 2 eV narrower than the measured gap on average."}}, "run_times": {"this_property": ["HSE06 single point with band energies (13 atoms, 16 k-points, bands at 4 k-points): 24 s on 16 vCPUs (Intel Xeon).", "r²SCAN single point, 2 runs (13 atoms): 13 s (30 k-points) and 17 s (120 k-points) on 4 vCPUs (Intel Xeon).", "r²SCAN single point with band energies (13 atoms, 30 k-points, bands at 62 k-points): 6 s on 16 vCPUs (Intel Xeon).", "r²SCAN single point with band energies (13 atoms, 30 k-points, bands at 25 k-points): 26 s on 4 vCPUs (Intel Xeon).", "r²SCAN+SOC single point with band energies (13 atoms, 30 k-points, with a search for the band edges over many further k-points): 23 s on 16 vCPUs (Intel Xeon).", "Together these used 18 vCPU-minutes.", "Of these, the runs added for a study of the band edges with spin–orbit coupling (methods run: r²SCAN, r²SCAN+SOC) used 11 vCPU-minutes.", "A calculation may also rest on runs that weren't added for it."]}}